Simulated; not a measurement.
{"formula": "HfZrCoSi2", "space_group": "C2/m", "property": "Bader charges", "method": {"name": "r²SCAN, with Bader's analysis of the density", "program": "our DFT code", "known_error": "In our tests on over 100 crystals, our DFT code's and VASP's mean charges of an element differed by 0.01 e in the median, and by about 0.3 e at most, in perchlorates, where our DFT code's match a calculation with all the electrons."}, "notes": ["Sites are numbered by element in the order of the structure's list, and are given only where an element's atoms differ by 0.05 e or more.", "A Bader charge is not an oxidation state: in a salt it's usually smaller, and in an alloy it also counts how the atoms share the space.", "Our own script averages the atoms' charges, and gives any maximum of the density on a bond between two like atoms of a non-metal or metalloid to those atoms.", "Electrons between the atoms, as in an electride, count as an atom's unless the density has a maximum there.", "The values leave out spin–orbit coupling.", "The remaining notes are on the crystal's structure and ground state.", "r²SCAN can give a metal moments that are too large, or that the real one lacks, and can choose the wrong order."], "structure": {"cell": {"a": 9.787, "b": 3.893, "c": 9.379, "beta": 118.4}, "sites": [["Hf", "4i", 0.0004, 0, 0.1734], ["Zr", "4i", 0.1872, 0, 0.6005], ["Co", "4i", 0.2744, 0, 0.1258], ["Si", "4i", 0.3563, 0, 0.9304], ["Si", "4i", 0.488, 0, 0.6247]], "relaxed_in": "r²SCAN", "starting_structure": "a calculated one from the Open Quantum Materials Database"}, "values": {"mean_charges_e": {"Hf": 1.55, "Zr": 1.35, "Co": -0.79, "Si": -1.06}, "charges_of_unlike_sites_e": {"Si1": -0.67, "Si2": -1.46}, "mean_basin_volumes_Å3": {"Hf": 13.7, "Zr": 15.2, "Co": 13.9, "Si": 17.9}}, "ground_state": {"method": "r²SCAN", "program": "our DFT code", "energy_above_hull_meV_per_atom": 0, "magnetic_order": "antiferromagnetic"}, "run_times": {"this_property": ["Our DFT code, r²SCAN single point with Bader charges (20 atoms, 270 k-points, spin-polarised): 2.6 min on 16 vCPUs (AMD EPYC)."]}}